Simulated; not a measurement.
{"material": "amorphous SiO₂/largely crystalline HfO₂ with an oxide layer of 75% Mg and 25% La", "family": "dipole layers between amorphous silica and largely crystalline hafnia", "design": {"dopant": "La", "codopant": "Mg", "share": 75}, "added_cations_1e14_per_cm2": {"La": 1.81, "Mg": 5.44}, "method": "Learned potentials made this structure. NEP89 quenched the two films, and PET-MAD relaxed them, and then, with every mass set to 25 u, melted the middle of the stack at 5000 K, held it at 3200 K for 4.5 ps, cooled it to 1400 K in 9 ps and then to 100 K, and relaxed it. r²SCAN at 500 eV (PAW, Γ point, dipole correction) then relaxed it for up to 12 steps, towards 0.12 eV/Å. Atoms tagged 0 stayed where the potentials put them, and those tagged 2 moved as one body. The undoped stacks' and crystalline oxides' values were calculated beforehand in the DFT code, with the same PAW files. A threshold shift is the vacuum step of a blank, which is the same stack with a layer of HfO₂, less this stack's.", "check_against_measurements": "This method missed its check: for six elements, differences between mean shifts were 0.32 V off, where 0.25 was allowed and predicting no change gives 0.44. That supports a large change's direction, and not its size. The other quantities are unchecked.", "limits": "There is no silicon channel, gate metal or fixed charge, and the layer was put at the interface by hand. The potentials have no explicit long-range electrostatics. PET-MAD's energies favour large dipoles more than r²SCAN's do, so it probably exaggerates differences between layers. The slab's free faces can set its gap. The melt's height is fixed by an assumed volume for each oxide, which the added thickness mostly repeats.", "note": "This is one small glass. Its step scatters from glass to glass by 0.6 to 1.2 V, depending on the layer, so only the mean of many is a prediction. A state's shares are as the DFT code divides it among the atoms, and another division would give other shares.", "zero_of_the_shifts": "The blank only adds HfO₂ to HfO₂, which should shift nothing, yet its vacuum step lies 0.26 ± 0.05 V from that of the stack with no layer, for an unknown cause. So the zero of these shifts is unsure by about that much, and those from the blank were mostly more negative than the measured ones.", "threshold_shift_of_all_cells_V": {"mean": -0.414, "standard_error": 0.083, "cells": 127, "mean_from_the_stack_with_no_layer": -0.152}, "r2SCAN": {"vacuum_step_hafnia_less_silica_eV": -0.741, "slab_gap_eV": 4.355, "highest_filled_state_shares": {"Si": 0.01, "O": 0.95, "Hf": 0.03, "Mg": 0.01, "La": 0.01}, "lowest_empty_state_shares": {"Si": 0.0, "O": 0.4, "Hf": 0.6, "Mg": 0.0, "La": 0.0}, "threshold_shift_V": -0.526, "largest_force_left_eV_per_angstrom": 0.175, "dopants": {"La": {"effective_coordination_number": 5.94, "oxygen_bond_angstrom": 2.462, "share_of_its_oxygens_on_Si": 0.45, "share_of_its_oxygens_on_Hf": 0.82}, "Mg": {"effective_coordination_number": 4.08, "oxygen_bond_angstrom": 2.026, "share_of_its_oxygens_on_Si": 0.79, "share_of_its_oxygens_on_Hf": 0.26}}, "Si_O_Si_bridges": 38, "oxygens_on_one_Si": 20, "O_O_bonds": 0}, "structure_from_the_learned_potentials": {"cell_angstrom": [10.5, 10.5, 28.0], "elements": "Si O Si O O O O O O Si O O Si O O O Si O O O Si O O O Si O O O O O Si O Si Si Si Si Si Si O O O O O Si Si O O O Si O O Si O Si Si O O Si O Si O O O O Si O O O O O Si O O O O Hf O O O O Hf O O Hf O Hf Hf O O O O O Hf O Hf O Hf O Hf Hf Hf O Hf O Hf O Hf O Hf O O Hf O O Hf O Hf O O O O O O Hf Hf Hf Hf O O O O Hf O O O O O O O O O Hf O O Mg Mg O O O O Mg Mg O O La O La O Mg O Mg", "tags": "11010110011110111000000011111010111100011100100100101001100110111001000112222112122212121111211211121212221122211211221112111221122222221111221211111111111111111", "positions_angstrom": [[6.876, 2.339, 13.999], [10.143, 2.973, 12.065], [9.562, 9.841, 6.389], [9.698, 6.064, 12.436], [8.583, 8.67, 5.781], [9.91, 0.558, 11.35], [2.109, 4.243, 12.145], [3.155, 3.699, 7.944], [9.185, 4.072, 5.684], [4.066, 7.414, 13.968], [1.12, 10.16, 9.604], [0.17, 8.347, 11.272], [7.889, 8.123, 9.555], [2.905, 9.26, 7.677], [0.3, 5.533, 15.069], [5.709, 2.406, 10.175], [2.732, 9.741, 9.268], [1.441, 1.63, 7.38], [7.373, 2.01, 5.864], [2.531, 6.176, 7.394], [7.741, 3.559, 6.315], [5.068, 5.57, 7.674], [2.299, 7.861, 5.453], [6.284, 1.317, 8.135], [10.284, 9.764, 10.443], [1.464, 3.313, 9.78], [8.917, 9.386, 9.671], [3.723, 2.007, 11.834], [8.432, 9.0, 15.879], [8.574, 0.166, 7.406], [6.015, 8.972, 11.862], [7.752, 3.458, 7.971], [0.512, 1.09, 14.532], [7.01, 2.416, 9.131], [4.64, 1.235, 10.741], [9.0, 1.942, 11.585], [7.122, 0.737, 6.879], [2.515, 6.272, 5.776], [0.587, 4.054, 7.399], [4.967, 8.0, 12.682], [0.51, 2.527, 15.301], [3.295, 5.331, 9.849], [2.121, 0.061, 5.476], [1.067, 1.28, 5.811], [9.357, 5.509, 15.856], [4.037, 5.784, 5.299], [10.129, 0.573, 5.476], [0.955, 6.043, 10.522], [3.575, 5.255, 8.228], [0.416, 9.106, 6.901], [7.789, 1.892, 12.678], [7.108, 8.424, 6.48], [7.991, 5.604, 15.082], [5.492, 5.781, 6.113], [1.964, 9.177, 6.35], [6.593, 8.255, 10.512], [3.627, 0.607, 9.582], [1.657, 3.068, 8.116], [7.347, 8.009, 8.039], [1.957, 4.733, 10.598], [8.845, 6.861, 9.987], [6.373, 9.893, 6.32], [4.311, 5.842, 14.481], [2.512, 7.412, 13.481], [10.034, 6.758, 11.091], [0.985, 2.749, 5.102], [1.237, 5.369, 5.228], [8.287, 2.188, 10.12], [6.233, 7.219, 5.847], [6.572, 4.59, 5.787], [0.334, 4.105, 5.799], [7.321, 9.15, 12.817], [2.434, 1.616, 17.257], [2.417, 8.228, 21.078], [0.654, 3.294, 22.893], [4.166, 7.114, 21.365], [5.911, 5.708, 20.879], [9.382, 1.681, 17.338], [4.15, 1.596, 19.165], [7.67, 0.488, 22.83], [5.895, 0.253, 18.766], [4.162, 3.298, 22.891], [0.66, 0.485, 22.836], [4.159, 1.863, 21.366], [1.103, 10.365, 15.431], [0.666, 7.111, 21.371], [9.478, 5.513, 18.812], [7.657, 3.297, 22.889], [0.717, 1.619, 19.214], [0.523, 9.676, 18.443], [9.339, 6.732, 17.058], [3.883, 2.647, 15.239], [9.408, 4.447, 22.466], [0.637, 4.287, 18.849], [5.894, 5.423, 18.708], [2.404, 0.451, 20.881], [9.455, 0.375, 18.835], [4.288, 8.425, 15.225], [7.593, 2.832, 17.355], [2.408, 4.446, 22.466], [2.46, 0.22, 18.747], [5.909, 2.979, 21.071], [7.527, 8.089, 17.444], [4.158, 5.738, 22.832], [0.656, 1.861, 21.364], [4.172, 8.546, 22.893], [7.873, 10.156, 14.375], [0.654, 6.787, 19.206], [5.911, 4.448, 22.46], [7.665, 8.547, 22.891], [5.916, 8.231, 21.07], [4.232, 8.15, 17.49], [2.348, 4.21, 16.982], [9.409, 5.707, 20.885], [2.358, 5.541, 18.698], [5.876, 4.162, 16.947], [9.419, 9.699, 22.462], [9.419, 8.229, 21.078], [4.131, 4.344, 18.829], [4.197, 9.549, 19.082], [7.706, 6.868, 19.185], [0.67, 8.544, 22.898], [5.905, 9.349, 17.228], [4.14, 2.921, 17.297], [0.698, 2.826, 17.343], [7.661, 1.863, 21.36], [5.918, 9.696, 22.461], [7.67, 4.33, 18.814], [2.802, 9.53, 17.072], [5.913, 0.454, 20.879], [7.657, 5.74, 22.838], [7.665, 7.114, 21.365], [4.162, 0.488, 22.834], [2.407, 2.975, 21.081], [9.414, 0.454, 20.875], [2.402, 5.703, 20.883], [4.14, 6.853, 19.172], [5.862, 1.628, 17.271], [5.926, 6.802, 17.202], [5.916, 3.57, 13.631], [0.66, 5.736, 22.843], [2.417, 9.696, 22.466], [7.601, 1.61, 19.211], [9.408, 2.981, 21.073], [2.15, 7.751, 11.62], [0.002, 4.544, 13.241], [6.232, 0.85, 14.396], [2.558, 6.813, 17.033], [1.677, 1.173, 13.396], [5.404, 10.442, 11.448], [2.388, 5.538, 15.475], [1.602, 2.203, 11.767], [9.554, 0.554, 14.081], [7.73, 2.72, 15.316], [0.745, 8.422, 16.546], [3.118, 8.582, 10.267], [3.463, 0.37, 15.031], [7.879, 9.584, 18.744], [6.132, 5.003, 15.085], [9.436, 4.253, 16.956], [4.009, 3.364, 13.308]]}, "structure_after_r2SCAN": {"cell_angstrom": [10.5, 10.5, 28.0], "elements": "Si O Si O O O O O O Si O O Si O O O Si O O O Si O O O Si O O O O O Si O Si Si Si Si Si Si O O O O O Si Si O O O Si O O Si O Si Si O O Si O Si O O O O Si O O O O O Si O O O O Hf O O O O Hf O O Hf O Hf Hf O O O O O Hf O Hf O Hf O Hf Hf Hf O Hf O Hf O Hf O Hf O O Hf O O Hf O Hf O O O O O O Hf Hf Hf Hf O O O O Hf O O O O O O O O O Hf O O Mg Mg O O O O Mg Mg O O La O La O Mg O Mg", "tags": "11010110011110111000000011111010111100011100100100101001100110111001000112222112122212121111211211121212221122211211221112111221122222221111221211111111111111111", "positions_angstrom": [[6.745, 2.478, 13.573], [10.237, 2.782, 11.837], [9.562, 9.841, 6.389], [9.782, 5.761, 12.227], [8.583, 8.67, 5.781], [9.72, 0.325, 11.21], [2.172, 4.264, 12.082], [3.155, 3.699, 7.944], [9.185, 4.072, 5.684], [4.154, 7.554, 13.633], [1.23, 10.193, 9.674], [0.173, 8.229, 11.211], [8.057, 8.079, 9.467], [2.905, 9.26, 7.677], [0.374, 5.779, 14.703], [5.753, 2.511, 10.116], [2.813, 9.78, 9.248], [1.441, 1.63, 7.38], [7.373, 2.01, 5.864], [2.531, 6.176, 7.394], [7.741, 3.559, 6.315], [5.068, 5.57, 7.674], [2.299, 7.861, 5.453], [6.284, 1.317, 8.135], [10.36, 9.65, 10.352], [1.495, 3.323, 9.757], [9.23, 9.178, 9.329], [3.781, 2.069, 11.717], [8.683, 9.462, 15.707], [8.574, 0.166, 7.406], [6.156, 9.117, 11.792], [7.752, 3.458, 7.971], [0.491, 1.247, 14.156], [7.044, 2.42, 9.091], [4.705, 1.307, 10.626], [9.033, 1.805, 11.417], [7.122, 0.737, 6.879], [2.515, 6.272, 5.776], [0.587, 4.054, 7.399], [5.052, 8.045, 12.351], [0.532, 2.828, 14.657], [3.366, 5.326, 9.849], [2.121, 0.061, 5.476], [1.067, 1.28, 5.811], [9.395, 5.75, 15.373], [4.037, 5.784, 5.299], [10.129, 0.573, 5.476], [1.04, 6.051, 10.369], [3.575, 5.255, 8.228], [0.416, 9.106, 6.901], [7.714, 1.881, 12.378], [7.108, 8.424, 6.48], [8.065, 5.735, 14.55], [5.492, 5.781, 6.113], [1.964, 9.177, 6.35], [6.938, 8.422, 10.552], [3.665, 0.682, 9.487], [1.657, 3.068, 8.116], [7.347, 8.009, 8.039], [2.0, 4.742, 10.55], [8.881, 6.732, 9.884], [6.373, 9.893, 6.32], [4.404, 5.997, 14.114], [2.558, 7.472, 13.269], [10.069, 6.621, 10.983], [0.985, 2.749, 5.102], [1.237, 5.369, 5.228], [8.366, 2.089, 9.945], [6.233, 7.219, 5.847], [6.572, 4.59, 5.787], [0.334, 4.105, 5.799], [7.243, 9.377, 12.965], [2.515, 1.903, 16.755], [2.5, 8.511, 20.529], [0.737, 3.578, 22.344], [4.249, 7.397, 20.816], [5.995, 5.991, 20.33], [9.472, 1.929, 16.809], [4.215, 1.877, 18.646], [7.753, 0.771, 22.281], [5.963, 0.513, 18.248], [4.245, 3.582, 22.342], [0.744, 0.769, 22.287], [4.243, 2.146, 20.818], [0.992, 10.746, 15.304], [0.749, 7.395, 20.822], [9.543, 5.75, 18.293], [7.741, 3.58, 22.34], [0.777, 1.895, 18.658], [0.629, 9.902, 18.073], [9.317, 6.97, 16.543], [3.925, 2.916, 14.794], [9.492, 4.73, 21.917], [0.7, 4.536, 18.308], [5.975, 5.696, 18.181], [2.488, 0.734, 20.332], [9.537, 0.6, 18.29], [4.386, 8.635, 14.805], [7.672, 3.07, 16.903], [2.491, 4.729, 21.917], [2.526, 0.486, 18.22], [5.993, 3.262, 20.522], [7.612, 8.384, 17.027], [4.242, 6.021, 22.284], [0.739, 2.144, 20.815], [4.256, 8.83, 22.344], [7.824, 10.637, 14.332], [0.721, 7.052, 18.623], [5.994, 4.731, 21.911], [7.749, 8.83, 22.342], [6.0, 8.514, 20.521], [4.319, 8.418, 16.967], [2.405, 4.48, 16.458], [9.492, 5.99, 20.336], [2.433, 5.811, 18.151], [6.001, 4.401, 16.444], [9.502, 9.982, 21.913], [9.503, 8.512, 20.529], [4.21, 4.634, 18.292], [4.298, 9.822, 18.549], [7.789, 7.139, 18.682], [0.754, 8.827, 22.35], [6.025, 9.645, 16.66], [4.212, 3.189, 16.806], [0.777, 3.086, 16.822], [7.744, 2.146, 20.811], [6.002, 9.979, 21.912], [7.745, 4.604, 18.336], [2.877, 9.784, 16.573], [5.997, 0.738, 20.33], [7.74, 6.023, 22.289], [7.749, 7.397, 20.816], [4.246, 0.771, 22.286], [2.49, 3.258, 20.532], [9.498, 0.737, 20.326], [2.486, 5.986, 20.334], [4.23, 7.126, 18.638], [5.92, 1.887, 16.78], [6.038, 7.073, 16.682], [6.003, 3.836, 13.216], [0.743, 6.019, 22.294], [2.501, 9.98, 21.918], [7.698, 1.901, 18.664], [9.491, 3.264, 20.524], [2.153, 7.706, 11.411], [0.081, 4.271, 13.168], [5.932, 1.093, 13.95], [2.654, 7.084, 16.52], [1.668, 1.029, 13.046], [5.491, 10.513, 11.253], [2.403, 5.847, 14.934], [1.713, 2.166, 11.526], [9.553, 0.716, 13.698], [7.745, 2.522, 14.868], [0.776, 8.648, 16.148], [3.235, 8.61, 10.206], [3.522, 0.631, 14.552], [7.887, 9.866, 18.361], [6.204, 5.282, 14.631], [9.452, 4.466, 16.444], [4.063, 3.661, 12.972]]}, "run_times": ["melt and quench of 2 cells with the learned potential PET-MAD, 64 runs (161 atoms): 1,964 to 5,217 s each on 4 vCPUs (AMD EPYC, Intel Xeon).", "r²SCAN relaxation, 127 runs (161 atoms): 102 to 968 s each on 16 vCPUs (AMD EPYC, Intel Xeon).", "HSE06 single point, 4 runs (161 atoms): 380 to 702 s each on 16 vCPUs (AMD EPYC, Intel Xeon)."]}